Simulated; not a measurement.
{"material": "amorphous Si₇₂Al₂₃Ge₅ oxide", "family": "silicate glasses and oxynitrides", "design": {"base": "Si", "second": "Ge", "second_percent": 5, "third": "Al", "third_percent": 23, "fourth": null, "fourth_percent": 0, "nitrogen": 0}, "nominal_atomic_percent": {"Al": 7.97, "Ge": 1.73, "O": 65.34, "Si": 24.96}, "method": "One cell of this glass, which learned potentials quenched from the melt and DFT then relaxed. One cell's values scatter about the glass's. Springs kept the hot anions from pairing. So fast a quench leaves more disorder than a real glass has, and the composition may really crystallise or unmix. VASP then calculated the cells in r²SCAN+rVV10 at one k-point, without spin. A cell counts as relaxed if no force is over 0.15 eV/Å. A learned potential proposes how the ions follow a strain or a field, and directions in which it slides are pinned. That can leave one cell's modulus a fifth too high. The moduli are Voigt's averages, an upper bound. Neighbours are counted within 1.32 times the cation's usual distance to its three nearest anions, and their means are over the cations. The mean bond length averages each kind of bond's median. The formation energy is from the elements' crystals and molecules, whose runs had their own cutoff and k-meshes, with no correction. The electrons' responses are plain r²SCAN's. The spectrum is of independent electrons on a finer mesh, with the empty bands raised by HSE06's shift. Tauc's line is fitted where α is 30,000 to 200,000 per cm, and no gap is given where it ends well below the cells' lowest transitions. The index is at 633 nm, from ε∞ in a finite field, with that spectrum's dispersion.", "check_against_measurements": {"summary": "Against measurements on dense films and bulk glasses of oxides and oxynitrides, this method's mean error, and its root-mean-square error in a change, were: density 1% low and 5% (45 cases); Young's modulus 18% low and 21% (29 cases); index 1% high and 3% (34 cases); dielectric constant κ 3% low and 37% (76 cases); Tauc gap 13% low and 23% (31 cases, and 1 with no value). Over amorphous materials of all sorts, they were 1% high and 2% for 50 bond lengths, and 1% high and 13% for 53 coordination numbers. No formation energy or thermal conductivity was compared.", "properties": {"density": {"bar": "met", "least_change_taken_as_resolved": "12%"}, "Young's modulus": {"bar": "missed, with an error in a change of 21% (23% among films), against a bar of 11% and 64% for predicting no change", "least_change_taken_as_resolved": "26%"}, "refractive index": {"bar": "missed, with an error in a change of 4.1% among films, against a bar of 3.5% and 19% for predicting no change", "least_change_taken_as_resolved": "7%"}, "dielectric constant κ": {"bar": "missed, with an error in a change of 37% (45% among films), against a bar of 15% and 90% for predicting no change", "least_change_taken_as_resolved": "57%"}, "Tauc gap": {"bar": "missed, with an error in a change of 23%, against a bar of 9% and 39% for predicting no change", "least_change_taken_as_resolved": "26%"}, "mean bond length": {"bar": "missed, with an error in a change of 2.7% among films, against a bar of 2% and 22% for predicting no change", "least_change_taken_as_resolved": "4%"}, "mean coordination number": {"bar": "missed, with an error in a change of 13% (15% among films), against a bar of 10% and 69% for predicting no change", "least_change_taken_as_resolved": "17%"}}}, "atoms_in_the_cell": {"Al": 8, "Ge": 2, "O": 66, "Si": 25}, "density_g_per_cm3": 2.416, "youngs_modulus_gpa": 69.535, "mean_coordination": 4.0, "mean_bond_length_angstrom": 1.659, "formation_energy_ev_per_atom": -2.913, "static_dielectric_constant": 4.443, "refractive_index": 1.503, "tauc_gap_ev": 5.98, "bulk_modulus_gpa": 40.079, "shear_modulus_gpa": 28.713, "electronic_dielectric_constant": 2.232, "hse06_gap_between_levels_at_gamma_ev": 5.488, "failures": [], "structure_from_the_learned_potential": {"cubic_cell_side_angstrom": 11.364, "positions_angstrom": {"Al": [[6.583, 0.813, 6.561], [8.554, 1.859, 4.44], [9.216, 0.584, 6.664], [7.911, 8.656, 1.714], [6.242, 7.83, 6.682], [2.998, 7.314, 6.556], [4.427, 6.682, 9.175], [10.392, 4.069, 0.538]], "Ge": [[0.035, 2.916, 4.658], [2.01, 8.871, 9.12]], "O": [[4.179, 2.677, 9.511], [1.443, 5.235, 1.686], [10.494, 0.58, 7.77], [4.047, 5.221, 9.893], [6.176, 5.501, 1.1], [2.589, 5.7, 6.275], [4.597, 8.23, 6.085], [9.298, 9.323, 8.258], [7.509, 4.398, 3.105], [0.026, 4.81, 10.68], [1.683, 1.24, 7.276], [9.81, 4.984, 1.931], [10.063, 8.284, 4.66], [4.512, 1.66, 3.85], [9.529, 8.27, 2.16], [3.526, 3.892, 4.692], [6.866, 2.222, 9.865], [11.02, 2.653, 6.336], [5.014, 3.821, 2.51], [11.184, 10.153, 3.3], [9.614, 7.124, 9.458], [0.366, 8.476, 9.324], [0.508, 1.388, 3.94], [9.698, 0.42, 4.902], [0.917, 4.379, 4.54], [4.917, 7.412, 10.807], [5.647, 11.119, 2.541], [5.527, 1.383, 7.74], [2.618, 6.222, 3.733], [8.238, 5.428, 7.905], [9.819, 9.718, 10.733], [3.063, 7.579, 8.358], [2.861, 7.34, 1.31], [0.219, 2.986, 1.273], [6.953, 2.876, 0.974], [8.033, 1.84, 6.127], [8.719, 0.967, 11.208], [0.636, 7.652, 2.758], [2.252, 8.515, 5.57], [9.266, 5.801, 4.471], [9.689, 3.22, 4.005], [7.502, 10.471, 9.852], [9.034, 3.51, 10.963], [2.083, 10.209, 8.074], [9.931, 6.972, 6.781], [4.588, 9.311, 1.174], [0.018, 2.661, 8.97], [6.552, 8.599, 2.84], [2.597, 3.515, 0.016], [6.738, 5.782, 9.977], [2.54, 2.92, 2.509], [7.952, 10.283, 1.153], [2.835, 9.023, 10.62], [6.594, 8.905, 7.972], [5.657, 6.458, 7.809], [6.03, 0.017, 5.155], [3.328, 10.82, 5.882], [1.961, 4.223, 8.912], [7.446, 7.698, 0.325], [4.125, 9.359, 3.735], [10.9, 5.106, 8.165], [7.817, 11.055, 7.256], [7.588, 7.487, 5.672], [6.078, 3.917, 8.105], [0.682, 10.8, 5.725], [7.205, 1.641, 3.455]], "Si": [[3.746, 8.264, 0.36], [0.182, 1.791, 7.644], [5.646, 2.517, 8.85], [6.456, 4.102, 1.889], [5.302, 9.559, 2.611], [5.867, 0.78, 3.741], [3.604, 9.344, 5.232], [1.671, 3.645, 1.335], [9.146, 7.157, 5.379], [2.407, 5.036, 4.83], [10.122, 8.685, 9.515], [6.746, 5.312, 8.445], [8.518, 10.723, 11.119], [1.948, 11.096, 6.719], [11.245, 11.304, 4.416], [7.773, 9.874, 8.396], [3.901, 3.048, 3.357], [9.075, 4.735, 3.293], [1.831, 6.63, 2.365], [7.917, 2.387, 11.098], [6.418, 6.587, 11.328], [3.18, 3.886, 9.932], [9.689, 6.154, 8.14], [10.698, 8.558, 3.178], [0.371, 4.236, 9.249]]}}, "structure_relaxed_by_dft": {"cubic_cell_side_angstrom": 11.336, "positions_angstrom": {"Al": [[6.56, 0.795, 6.542], [8.527, 1.862, 4.437], [9.187, 0.567, 6.651], [7.909, 8.617, 1.705], [6.227, 7.816, 6.669], [3.0, 7.303, 6.527], [4.414, 6.666, 9.139], [10.361, 4.083, 0.535]], "Ge": [[0.03, 2.922, 4.654], [2.0, 8.853, 9.092]], "O": [[4.174, 2.67, 9.501], [1.436, 5.217, 1.697], [10.464, 0.566, 7.757], [4.018, 5.22, 9.878], [6.138, 5.496, 1.092], [2.592, 5.684, 6.278], [4.592, 8.224, 6.066], [9.259, 9.288, 8.244], [7.476, 4.422, 3.107], [0.042, 4.814, 10.658], [1.676, 1.26, 7.249], [9.779, 4.982, 1.932], [10.059, 8.283, 4.655], [4.486, 1.625, 3.832], [9.519, 8.216, 2.157], [3.509, 3.852, 4.702], [6.854, 2.224, 9.834], [10.968, 2.654, 6.328], [4.99, 3.807, 2.517], [11.158, 10.137, 3.266], [9.574, 7.089, 9.448], [0.358, 8.432, 9.289], [0.501, 1.398, 3.921], [9.667, 0.424, 4.885], [0.911, 4.388, 4.533], [4.918, 7.39, 10.764], [5.663, 11.083, 2.518], [5.504, 1.351, 7.724], [2.652, 6.197, 3.727], [8.218, 5.402, 7.861], [9.803, 9.702, 10.708], [3.059, 7.566, 8.328], [2.881, 7.308, 1.303], [0.196, 2.979, 1.269], [6.934, 2.887, 0.973], [8.006, 1.83, 6.121], [8.703, 0.983, 11.198], [0.664, 7.638, 2.761], [2.245, 8.504, 5.548], [9.251, 5.793, 4.481], [9.651, 3.224, 4.002], [7.48, 10.461, 9.845], [9.007, 3.534, 10.925], [2.052, 10.202, 8.055], [9.92, 6.973, 6.776], [4.604, 9.284, 1.157], [0.0, 2.647, 8.97], [6.55, 8.554, 2.83], [2.579, 3.499, 0.017], [6.719, 5.748, 9.938], [2.521, 2.9, 2.509], [7.952, 10.252, 1.168], [2.836, 9.002, 10.589], [6.556, 8.868, 7.986], [5.637, 6.435, 7.776], [6.029, 11.328, 5.131], [3.329, 10.811, 5.868], [1.956, 4.195, 8.874], [7.448, 7.669, 0.309], [4.118, 9.346, 3.713], [10.871, 5.083, 8.141], [7.785, 11.013, 7.238], [7.581, 7.5, 5.666], [6.051, 3.893, 8.06], [0.682, 10.776, 5.698], [7.176, 1.662, 3.452]], "Si": [[3.752, 8.242, 0.349], [0.169, 1.788, 7.635], [5.628, 2.499, 8.821], [6.426, 4.107, 1.892], [5.307, 9.525, 2.598], [5.856, 0.77, 3.722], [3.599, 9.336, 5.211], [1.654, 3.63, 1.336], [9.138, 7.16, 5.375], [2.412, 5.022, 4.832], [10.09, 8.651, 9.498], [6.726, 5.286, 8.403], [8.506, 10.708, 11.105], [1.942, 11.085, 6.696], [11.214, 11.28, 4.39], [7.738, 9.845, 8.391], [3.88, 3.021, 3.357], [9.047, 4.738, 3.297], [1.852, 6.611, 2.366], [7.898, 2.399, 11.067], [6.407, 6.567, 11.284], [3.167, 3.872, 9.908], [9.663, 6.133, 8.12], [10.691, 8.536, 3.167], [0.369, 4.221, 9.228]]}}, "run_times": ["melt and quench on the learned potential PET-MAD-S 1.6 (with VASP's single points, to correct its pressure), 6 runs (98 to 101 atoms): 7,465 to 9,747 s each on 4 vCPUs (AMD EPYC).", "r²SCAN+rVV10 relaxation in VASP, 6 runs (98 to 101 atoms): 456 to 2,684 s each on 16 vCPUs (AMD EPYC, Intel Xeon).", "r²SCAN response to a field in VASP, 4 runs (98 to 101 atoms): 985 to 1,857 s each on 16 vCPUs (AMD EPYC, Intel Xeon).", "r²SCAN response to a field in VASP (again, by damped steps, as the Born charges had missed their sum rule), 3 runs (98 to 101 atoms): 1,079 to 2,150 s each on 16 vCPUs (AMD EPYC, Intel Xeon).", "r²SCAN+rVV10 force constants in VASP, 4 runs (98 to 101 atoms): 909 to 1,466 s each on 16 vCPUs (AMD EPYC).", "r²SCAN+rVV10 elastic constants in VASP, 6 runs (98 to 101 atoms): 1,440 to 21,163 s each on 16 vCPUs (AMD EPYC, Intel Xeon).", "HSE06 levels in VASP, 4 runs (98 to 101 atoms): 104 to 380 s each on 16 vCPUs (AMD EPYC, Intel Xeon).", "r²SCAN optical spectrum in VASP, 4 runs (98 to 101 atoms): 369 to 807 s each on 16 vCPUs (AMD EPYC, Intel Xeon)."]}